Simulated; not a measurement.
{"formula": "SrPdZn", "space_group": "Pnma", "property": "Raman spectrum", "method": {"name": "harmonic modes at Γ, from force constants by perturbation theory in r²SCAN", "program": "The DFT code, with our own scripts for the modes and their symmetries", "known_error": "In our tests on 8 metals, half of 23 measured Raman lines were met within 2.1%, but three were 13 to 15% off."}, "notes": ["The lines' areas aren't calculated.", "The k-points can move a metal's low modes far: in our tests a denser mesh raised one by half in one metal, and made a large imaginary one real in another."], "caution": "Some of these results are doubtful; see the notes after them.", "structure": {"cell": {"a": 7.509, "b": 4.557, "c": 7.791}, "sites": [["Sr", "4c", 0.0087, 0.25, 0.1961], ["Pd", "4c", 0.3081, 0.25, 0.9074], ["Zn", "4c", 0.1722, 0.25, 0.5828]], "relaxed_in": "r²SCAN", "starting_structure": "a calculated one from the Materials Cloud three-dimensional crystals database, as copied in the data set Massive Atomic Diversity"}, "values": {"lines_allowed_by_symmetry": 18, "strongest_line_cm-1": null, "strongest_line_percent_of_area": null, "strongest_line_efficiency_1e-9_per_cm_per_sr": null, "total_efficiency_1e-9_per_cm_per_sr": null, "lines": [{"frequency_cm-1": 54, "symmetry": "Ag", "kinetic_energy_and_motion": "Pd 67%, Zn 28%"}, {"frequency_cm-1": 76, "symmetry": "B3g", "kinetic_energy_and_motion": "Pd 78%, Zn 22%"}, {"frequency_cm-1": 77, "symmetry": "Ag", "kinetic_energy_and_motion": "Pd 74%, Sr 23%"}, {"frequency_cm-1": 81, "symmetry": "B2g", "kinetic_energy_and_motion": "Pd 84%"}, {"frequency_cm-1": 84, "symmetry": "Ag", "kinetic_energy_and_motion": "Sr 57%, Zn 23%, Pd 20%"}, {"frequency_cm-1": 85, "symmetry": "B1g", "kinetic_energy_and_motion": "Pd 79%, Zn 20%"}, {"frequency_cm-1": 88, "symmetry": "B2g", "kinetic_energy_and_motion": "Pd 67%, Sr 19%"}, {"frequency_cm-1": 92, "symmetry": "B1g", "kinetic_energy_and_motion": "Sr 70%, Zn 22%"}, {"frequency_cm-1": 104, "symmetry": "Ag", "kinetic_energy_and_motion": "Sr 45%, Zn 32%, Pd 22%"}, {"frequency_cm-1": 105, "symmetry": "B2g", "kinetic_energy_and_motion": "Zn 68%, Pd 19%"}, {"frequency_cm-1": 112, "symmetry": "B2g", "kinetic_energy_and_motion": "Zn 45%, Pd 27%, Sr 27%"}, {"frequency_cm-1": 112, "symmetry": "B3g", "kinetic_energy_and_motion": "Sr 85%"}, {"frequency_cm-1": 130, "symmetry": "Ag", "kinetic_energy_and_motion": "Zn 83%"}, {"frequency_cm-1": 140, "symmetry": "B2g", "kinetic_energy_and_motion": "Sr 76%, Zn 23%"}, {"frequency_cm-1": 150, "symmetry": "B3g", "kinetic_energy_and_motion": "Zn 67%, Pd 18%"}, {"frequency_cm-1": 150, "symmetry": "Ag", "kinetic_energy_and_motion": "Sr 65%, Zn 30%"}, {"frequency_cm-1": 158, "symmetry": "B1g", "kinetic_energy_and_motion": "Zn 58%, Sr 30%"}, {"frequency_cm-1": 160, "symmetry": "B2g", "kinetic_energy_and_motion": "Sr 56%, Zn 42%"}], "optical_modes_by_where_symmetry_allows_them": {"Raman": "6Ag + 3B1g + 6B2g + 3B3g", "infrared": "5B1u + 2B2u + 5B3u", "neither Raman nor infrared": "3Au"}}, "ground_state": {"method": "r²SCAN", "program": "dft", "energy_above_hull_meV_per_atom": 0, "magnetic_order": "none"}, "notes_on_the_results": {"notes": ["In r²SCAN the crystal has no gap, so any laser would be in resonance.", "A separate calculation of its harmonic spectrum, by frozen waves, found no imaginary mode at its own wavevectors."]}, "run_times": {"this_property": ["r²SCAN DFPT Γ-point phonons with their ground state (12 atoms, 350 k-points): 17 min on 16 vCPUs (AMD EPYC)."]}}